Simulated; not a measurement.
{"formula": "Zn2NBr", "space_group": "Pna2_1", "property": "lattice thermal conductivity", "of": {"temperature_K": 600}, "method": {"name": "the phonons' Boltzmann equation with three-phonon, four-phonon and isotope scattering, and wave-like tunnelling between branches, on forces from r²SCAN", "program": "The DFT code, phono3py 4.13 and FourPhonon 1.3, with our own scripts for the force constants", "known_error": "In our tests near 300 K, some in PBEsol, crystals that were too anharmonic for this method or had imaginary modes came out at 0.3 to 4 times the measured value."}, "notes": ["The crystal is taken as perfectly ordered, and any mixing of its elements on one kind of site, as in a solid solution, would usually lower the conductivity, and greatly if their masses differ widely.", "An element's sites are numbered in the order in which the structure lists them.", "Wavevectors q are in the reciprocal axes of the conventional cell.", "The remaining notes are on the crystal's structure and ground state.", "The gap in r²SCAN is typically 20 to 30% too narrow, by our tests."], "caution": "Some of these results are doubtful; see the notes after them.", "values": {"conductivity_W_per_m_K": null}, "structure": {"cell": {"a": 6.207, "b": 7.639, "c": 6.087}, "sites": [["Zn", "4a", 0.0076, 0.0118, 0], ["Zn", "4a", 0.1252, 0.6789, 0.2236], ["N", "4a", 0.0726, 0.1275, 0.7384], ["Br", "4a", 0.0845, 0.6156, 0.7423]], "relaxed_in": "r²SCAN", "starting_structure": "a calculated one from the Materials Project"}, "ground_state": {"method": "r²SCAN", "program": "dft", "energy_above_hull_meV_per_atom": 0, "magnetic_order": "none"}, "notes_on_the_results": {"notes": ["The conductivity isn't settled, since at 600 K the calculated widths of its phonons are on average 24.9% of their frequencies, counting none as over 100%, and we trust this perturbation theory only up to 8%. Without four-phonon scattering, whose calculated rates are unsure once they are so high, the mean width would be 7.7%. The fitted force constants give no imaginary phonon.", "The solution itself came to 0.76 W/(m K), as a mean over directions. That and the figures below may be far off, and count as no values. In our tests, crystals that were too anharmonic mostly came out at 0.4 to 0.9 times their measured conductivities, but CuI at 4 times. The force constants were fitted to the forces in 86 randomly displaced supercells, with Born charges found by perturbation theory with r²SCAN.", "By direction, the solution came to 0.68 W/(m K) along a, 0.70 along b and 0.90 along c.", "The heat capacity is 2.18 MJ/(m³ K). In displacements as large as classical thermal motion's, the cubic forces are 25% of the harmonic ones. The strongest bonds set that figure, which says little of a loosely held atom. Over all the modes, most of which carry little heat, the phonons' widths are on average 24.9% of their frequencies, and would be 7.7% without four-phonon scattering. Four-phonon collisions make 45% of the scattering of those that carry the heat.", "Half of the heat is carried by phonons below 235 cm⁻¹, and nine tenths below 318, in a spectrum that reaches 754 and whose widest gap runs from 352 to 573. Half is carried by free paths of over 1.5 nm, in modes that hold 4.8% of the heat capacity. Half is carried by phonons that are faster than 2.2 km/s, and half by those that live longer than 0.74 ps. These medians follow whichever modes still carry the heat, so more scattering can raise them.", "By frequency, in steps of 50 cm⁻¹ from zero, the shares of the heat are 10, 11, 8, 7, 22, 21 and 18%, with 3% above 350. By branch, counted from the lowest at each wavevector, the first 6 carry 1, 3, 3, 2, 1 and 1%, and the other 42 together 88%.", "These are the 8 modes with the largest shares of the heat on this mesh of 441 wavevectors, each with its number of equivalent wavevectors, its frequency, speed and lifetime, and their joint share: branch 3 at q = (1/7, 0, 0), ×2, 20 cm⁻¹, 2.5 km/s, 6.4 ps, 1.5%; branch 36 at q = (3/7, 1/7, 4/9), ×8, 282 cm⁻¹, 3.1 km/s, 1.00 ps, 0.7%; branch 36 at q = (3/7, 2/7, 4/9), ×8, 280 cm⁻¹, 3.0 km/s, 1.0 ps, 0.7%; branch 36 at q = (1/7, 1/7, 4/9), ×8, 308 cm⁻¹, 2.5 km/s, 1.3 ps, 0.6%; branch 36 at q = (3/7, 2/7, 1/3), ×8, 294 cm⁻¹, 2.9 km/s, 0.93 ps, 0.6%; branch 36 at q = (2/7, 2/7, 1/3), ×8, 308 cm⁻¹, 2.7 km/s, 1.1 ps, 0.6%; branch 36 at q = (2/7, 1/7, 4/9), ×8, 297 cm⁻¹, 2.9 km/s, 0.91 ps, 0.6%; branch 36 at q = (3/7, 1/7, 1/3), ×8, 296 cm⁻¹, 3.0 km/s, 0.82 ps, 0.6%. The modes nearest Γ also stand for the longer waves that the mesh misses, so their shares, and those of the lowest frequencies, depend on the mesh. The four-phonon rates are sampled at random, so the lifetime and share of a mode that is scattered mostly that way can be far off.", "It would be 64% higher without four-phonon scattering, 2% higher with one isotope of each element, and the same by relaxation times, which treat every collision as resisting the flow. Tunnelling between modes gives 52% of it, or 0.40 W/(m K), which is left out of the shares of the heat above. In grains of 100 nm, whose walls scatter every phonon, it is 0.76 W/(m K), or 100% as much. That includes 0.40 W/(m K) of tunnelling, which was calculated again with the walls' scattering added to the modes' widths. Of the heat in those grains, tunnelling aside, half is carried below 235 cm⁻¹ and nine tenths below 318, and the lowest three branches carry 7%. With tunnelling, the conductivity within such a grain is 0.67 W/(m K) along a, 0.70 along b and 0.89 along c. Tunnelling isn't calculated again for the mean values without four-phonon scattering and with one isotope of each element, but is held at 0.40 W/(m K).", "By the fitted force constants, the lowest optical mode at Γ is 14 cm⁻¹, with 96% of its kinetic energy on Zn (94% on Zn1); and the lowest mode of the waves that double the cell, at q = (1/2, 0, 0), is 16 cm⁻¹, with 88% of its kinetic energy on Zn (87% on Zn1). Under 40 cm⁻¹ the fit can be off by tens of cm⁻¹, and can hide a weak instability. A mode can be low because its atoms are heavy, so these shares needn't show which atom is held most loosely.", "At 600 K its phonons are strongly damped. Heat then also shifts their frequencies, which is left out, and can change the value by a third or more.", "In its harmonic spectrum, by frozen waves, a mode at Γ or on the zone's boundary is too soft, beside the calculation's noise, to be sure of its frequency or that it's real."]}, "run_times": {"this_property": ["Drawing of randomly displaced supercells: 3 s on 4 vCPUs (AMD EPYC).", "r²SCAN single point, 79 runs: from 10 s (48 atoms, 4 k-points) to 2.2 min (64 atoms, 4 k-points) on 4 vCPUs, summing to 42 min.", "r²SCAN single point, 11 runs: from 5 s (64 atoms, 4 k-points) to 29 s (80 atoms, 4 k-points) on 16 vCPUs, summing to 2.3 min.", "r²SCAN DFPT permittivity and Born charges with their ground state (16 atoms, 54 k-points, further k-points of its own for the field's response): 28 s on 16 vCPUs (AMD EPYC).", "phono3py and FourPhonon, phonon Boltzmann transport with three-phonon scattering and randomly sampled four-phonon processes, after a fit of force constants to given forces (16 atoms, 441 three-phonon q-points): 3.5 min on 16 vCPUs (AMD EPYC).", "Together these used 4.5 vCPU-hours."]}}